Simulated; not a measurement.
{"formula": "Bi12SiO20", "space_group": "I23", "property": "relaxed structure and ground state", "method": {"name": "vdW-DF-cx", "program": "VASP 6.6.1", "in_general": "The crystal is relaxed with density functional theory in VASP, a plane-wave PAW code, using vdW-DF-cx, a nonlocal van der Waals functional, with spin. DFT starts from a learned potential's guess (PET-MAD or PET-OMat) where that lies near the starting structure, and from the starting structure too where the guess goes far. A few collinear magnetic orders are tried wherever a moment survives, and the relaxation keeps the starting symmetry unless such an order lowers it. All this is at 0 K, for perfectly ordered crystals, without zero-point energy, spin–orbit coupling or a Hubbard U. VASP gives the energies, forces and stresses, and our own optimiser moves the atoms and the cell, with the stress corrected for the finite cutoff.", "caveats": ["Spin–orbit coupling, which is left out, may narrow this gap. In our tests on 266 insulators with bismuth, pooled over methods from PBE and r²SCAN to hybrids and G₀W₀, it took 0.45 eV off the gap in the median, and up to 1.7."]}, "values": {"volume_Å3_per_atom": 15.47, "density_g_per_cm3": 9.29, "formation_energy_eV_per_atom": -1.451, "band_gap_eV": 2.38, "least_direct_gap_eV": 2.68, "magnetic_order": "none"}, "structure": {"cell": {"a": 10.069}, "sites": [["Bi", "24f", 0.014, 0.175, 0.3186], ["Si", "2a", 0, 0, 0], ["O", "8c", 0.199, 0.199, 0.199], ["O", "8c", 0.4047, 0.4047, 0.4047], ["O", "24f", 0.0124, 0.3677, 0.7579]], "relaxed_in": "vdW-DF-cx", "starting_structure": "a measured one from the Crystallography Open Database", "before_relaxation": {"space_group": "I23", "cell": {"a": 10.104}, "sites": [["Bi", "24f", 0.0159, 0.1757, 0.3173], ["Si", "2a", 0, 0, 0], ["O", "8c", 0.1965, 0.1965, 0.1965], ["O", "8c", 0.406, 0.406, 0.406], ["O", "24f", 0.0147, 0.3655, 0.7528]]}}, "measured": ["Measured at an unlisted temperature: a = 10.104 Å (Appl. Phys. A 74, S1016, 2002; COD 1533225). The relaxed volume is 1.0% smaller. In the measured cell, the relaxed fractional coordinates put every atom within 0.07 Å of its measured place."], "notes_on_the_results": {"notes": ["Relaxed Bi₁₂SiO₂₀: space group I23, 33 atoms in the primitive cell, 15.47 Å³ per atom, 9.29 g/cm³", "Neighbours: Bi has 7 O (3 at 2.10 to 2.24, 2 at 2.58 to 2.63 and 2 at 3.01 to 3.09 Å) [1 more O at 3.42 Å]. Si has 4 O at 1.66 Å [SiO₄ tetrahedron]. O1 has 3 Bi at 2.23 Å. O2 has 1 Si at 1.66 Å and 3 Bi at 2.63 Å. O3 has 5 Bi (2 at 2.10 to 2.24, 1 at 2.58 and 2 at 3.01 to 3.09 Å, the nearest two 117° apart). The shortest Bi–Bi distance is 3.54 Å and Bi–Si 3.66 Å.", "Formation energy: −1.451 eV per atom, from rhombohedral Bi (space group R-3m), Si (space group Fd-3m) and O₂ molecules.", "Magnetism: no moments survive from a start with parallel spins.", "Band gap (vdW-DF-cx): 2.38 eV, indirect, from Γ to H. The least direct gap is 2.68 eV, at a point near k = (0.6, 0, 0). Spin–orbit coupling, which is left out, may narrow this gap. In our tests on 266 insulators with bismuth, pooled over methods from PBE and r²SCAN to hybrids and G₀W₀, it took 0.45 eV off the gap in the median, and up to 1.7. Here k is in the reciprocal axes of the conventional cell."]}, "run_times": {"this_calculation": ["The learned potential PET-MAD, first guess at the structure, which DFT may not use (33 atoms): 16 s on 4 vCPUs (AMD EPYC).", "VASP, vdW-DF-cx single point (33 atoms, 2×2×2 k-mesh, spin-polarised, light settings): 3.0 min on 32 vCPUs (AMD EPYC).", "The learned potential PET-OMat, finite-difference Hessian to precondition DFT's relaxation, 2 runs (33 atoms): 9 to 10 s each on 4 vCPUs (AMD EPYC).", "VASP, vdW-DF-cx relaxation, 2 runs (33 atoms): 3.2 min (2×2×2 k-mesh, 4 steps) and 8.5 min (4×4×4 k-mesh, 3 steps) on 32 vCPUs (AMD EPYC).", "VASP, vdW-DF-cx single point with band energies (33 atoms, 3×3×3 k-mesh, bands at 62 k-points): 12 min on 32 vCPUs (AMD EPYC).", "Together these used 14 vCPU-hours."]}}